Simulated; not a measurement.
{"formula": "Fe2B7", "space_group": "Pbam", "property": "a calculation that gave no result", "of": {"calculation": "magnetocrystalline anisotropy", "settings": {"functional": "r2SCAN", "self-consistent": false}}, "method": {"name": "magnetocrystalline anisotropy, for the crystal as relaxed in r²SCAN", "program": "dft"}, "notes": ["The remaining notes are on the crystal's structure and ground state.", "The measured crystal that matches it was made under high pressure, and may be only metastable at normal pressure.", "r²SCAN puts the magnetic metals Cr, Fe and Co too low in energy beside many of their compounds, so one that has been made can seem unstable, most of all where that element is among its competing phases.", "r²SCAN can give a metal moments that are too large, or that the real one lacks, and can choose the wrong order."], "caution": "The crystal's structure or ground state is in some doubt; see the notes after the results.", "structure": {"cell": {"a": 10.579, "b": 16.984, "c": 2.867}, "sites": [["Fe", "4g", 0.0319, 0.2216, 0], ["Fe", "4g", 0.11, 0.9667, 0], ["Fe", "4h", 0.1784, 0.6215, 0.5], ["Fe", "4h", 0.2336, 0.3843, 0.5], ["B", "4g", 0.0573, 0.5537, 0], ["B", "4g", 0.1004, 0.4451, 0], ["B", "4g", 0.1383, 0.838, 0], ["B", "4g", 0.1444, 0.7195, 0], ["B", "4g", 0.2078, 0.1792, 0], ["B", "4g", 0.2124, 0.2884, 0], ["B", "4g", 0.2116, 0.5222, 0], ["B", "4h", 0.0254, 0.3992, 0.5], ["B", "4h", 0.0375, 0.0478, 0.5], ["B", "4h", 0.0445, 0.7008, 0.5], ["B", "4h", 0.0534, 0.8685, 0.5], ["B", "4h", 0.1082, 0.302, 0.5], ["B", "4h", 0.124, 0.1403, 0.5], ["B", "4h", 0.194, 0.0367, 0.5]], "relaxed_in": "r²SCAN", "starting_structure": "a measured one from the Crystallography Open Database"}, "ground_state": {"method": "r²SCAN", "program": "dft", "energy_above_hull_meV_per_atom": 15, "magnetic_order": "antiferromagnetic", "kind_of_order_is_decided_in_this_method": false}, "notes_on_the_results": {"notes": ["The anisotropy is not settled, since the spins' response to spin–orbit coupling comes out unstable. An unstable response may be the method's fault, or the calculated collinear order may be no minimum.", "The remaining notes are on the crystal's structure and ground state.", "The magnetic order is undecided, since the lowest states are too close to rank with confidence.", "Against the structure on which the magnetic orders were first compared, the lowest one's relaxation shifts atoms by up to 0.10 Å."]}, "run_times": {"this_calculation": ["r²SCAN single point with force-theorem magnetic anisotropy, stopped by an error, 2 runs (72 atoms, 104 k-points, spin-polarised): 7.1 to 7.3 min each on 16 vCPUs (AMD EPYC).", "r²SCAN single point with force-theorem magnetic anisotropy, stopped by an error (72 atoms, 104 k-points, spin-polarised): 25 min on 32 vCPUs (Intel Xeon).", "Together these used 17 vCPU-hours."]}}